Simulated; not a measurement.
{"formula": "LaN", "space_group": "Fm-3m", "property": "relaxed structure and ground state", "method": {"name": "HSEsol", "program": "dft", "in_general": "The crystal is relaxed with density functional theory in a plane-wave PAW code, using HSEsol, a hybrid of PBEsol with a quarter of exact exchange at short range, with spin. DFT starts from a learned potential's guess (PET-MAD or PET-OMat) where that lies near the starting structure, and from the starting structure too where the guess goes far. A few collinear magnetic orders are tried wherever a moment survives, and the relaxation keeps the starting symmetry unless such an order lowers it. All this is at 0 K, for perfectly ordered crystals, without zero-point energy, spin–orbit coupling, a Hubbard U or long-range dispersion forces. Here r²SCAN relaxes each crystal first and searches its magnetic orders. HSEsol then relaxes it again on a coarser k-mesh, and its energy is corrected to the usual mesh by the change that r²SCAN shows between the two. In HSE06, where we tested it, that leaves an error of about 2 meV per atom in an insulator, and up to 20 in a metal. Where both functionals give a crystal no moments and a gap of over 0.15 eV, and r²SCAN shows that the coarser mesh displaces its structure, that is corrected in the same way.", "caveats": ["HSEsol keeps HSE06's screening length, which HSE06's authors chose partly by its agreement with 13 solids' measured band gaps, and this crystal may have been among them."]}, "values": {"volume_Å3_per_atom": 18.13, "density_g_per_cm3": 7.0, "formation_energy_eV_per_atom": -1.443, "band_gap_eV": 0.54, "least_direct_gap_eV": 0.54, "magnetic_order": "none"}, "structure": {"cell": {"a": 5.254}, "sites": [["La", "4a", 0, 0, 0], ["N", "4b", 0.5, 0.5, 0.5]], "relaxed_in": "HSEsol", "starting_structure": "a measured one from the Crystallography Open Database", "before_relaxation": {"space_group": "Fm-3m", "cell": {"a": 5.29}, "sites": [["La", "4a", 0, 0, 0], ["N", "4b", 0.5, 0.5, 0.5]]}}, "measured": ["Measured at an unlisted temperature: a = 5.290 Å (Monatshefte für Chemie 111, 1185, 1980; COD 1537959). The relaxed volume is 2.0% smaller."], "notes_on_the_results": {"notes": ["Relaxed LaN: space group Fm-3m, 2 atoms in the primitive cell, 18.13 Å³ per atom, 7.00 g/cm³", "Neighbours: La has 6 N at 2.63 Å and 12 La at 3.71 Å [LaN₆ octahedron]. N has 6 La at 2.63 Å.", "Formation energy: −1.443 eV per atom, from double hcp La (space group P6_3/mmc) and N₂ molecules.", "Magnetism: no moments.", "r²SCAN had relaxed the crystal to 18.66 Å³ per atom.", "Band gap (HSEsol): 0.54 eV, direct, at X. On this structure r²SCAN has no gap."]}, "run_times": {"this_calculation": ["r²SCAN single point, 8 runs (2 atoms): from 1 s (6×6×6 k-mesh, spin-polarised) to 2 s (6×6×6 k-mesh) on 4 vCPUs, summing to 12 s.", "r²SCAN relaxation (2 atoms, 14×14×14 k-mesh, 6 steps): 21 s on 4 vCPUs (Intel Xeon Platinum 8175M).", "HSEsol relaxation (2 atoms, 6×6×6 k-mesh, 5 steps): 27 s on 16 vCPUs (AMD EPYC).", "r²SCAN single point with band energies, 3 runs (2 atoms, 11×11×11 k-mesh): from 1 s (bands at 199 k-points) to 3 s (bands at 572 k-points) on 4 vCPUs (AMD EPYC), summing to 5 s.", "HSEsol single point with band energies, 3 runs (2 atoms, 7×7×7 k-mesh): from 5 s (bands at 1 k-point) to 11 s (bands at 3 k-points) on 16 vCPUs (AMD EPYC), summing to 21 s.", "Together these used 15 vCPU-minutes."]}}